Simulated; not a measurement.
{"formula": "NbO(AsO4)", "space_group": "P4/n", "property": "orbital make-up of the electronic states", "method": {"name": "r²SCAN, with Löwdin's projections of the states", "program": "our DFT code", "known_error": "In our tests on 61 crystals, our DFT code and VASP agreed within 0.05 eV on a centre and 1 point on a share nine times in ten, but another choice of orbitals often changes a share by 10 to 60% of itself, and typically moves a centre by 0.1 eV, or by 0.3 for an early metal's d and 0.7 for a metal's p."}, "notes": ["Our DFT code projects the states on free atoms' orbitals, made orthogonal by Löwdin's method, and our own script averages over energy, so counts and shares are approximate.", "A shell's centre is the mean energy of the middle 80% of its filled states, over all its element's atoms, and its marks are the means around their 10% and 90% points. Its count includes its share of the bonds, so a formally empty shell has one too.", "What a shell has below the lowest energy that is counted, as in the 2s bands of N, O and F, is left out, so its count can be short.", "Energies are from the valence-band top, and states are counted down to −12 eV, or −17 for As 4s. A shell may have gaps between its marks, so its centre is a mean and needn't be a level. Weight in a distant band can pull a mark far out, and the centre too.", "The shares of the highest filled and the lowest empty state are means over any states that are degenerate with them. Those within 0.3 eV can differ, since a flatter band nearby can outweigh that state.", "The rest of the states lies in shells that aren't named, such as most elements' outer s, or in no orbital, as between the atoms. Most metals' empty p shells aren't projected on, so their neighbours' counts and shares take in part of that weight.", "The remaining notes are on the crystal's structure and ground state.", "In a wide-gap oxide of Ti, V, Nb, Ta, Mo or W, the gap in r²SCAN is typically 0 to 15% below the measured edge of absorption, by our tests."], "values": {"filled_shells": {"Nb 4d": {"electrons_per_atom": 2.5, "centre_eV": -3.34, "lower_mark_eV": -6.4, "upper_mark_eV": -1.5}, "As 4s": {"electrons_per_atom": 0.5, "centre_eV": -8.71, "lower_mark_eV": -9.1, "upper_mark_eV": -7.8}, "As 4p": {"electrons_per_atom": 1.1, "centre_eV": -4.96, "lower_mark_eV": -6.0, "upper_mark_eV": -2.3}, "O 2p": {"electrons_per_atom": 4.9, "centre_eV": -2.27, "lower_mark_eV": -5.7, "upper_mark_eV": -0.5}}, "shares_within_0.3_eV_of_the_valence_band_top_percent": {"O 2p": 97, "Nb 4d": 1, "the rest": 1}, "shares_within_0.3_eV_of_the_conduction_band_bottom_percent": {"Nb 4d": 61, "O 2p": 15, "As 4s": 13, "the rest": 11}, "shares_of_the_highest_filled_state_percent": {"O 2p": 98, "Nb 4d": 1, "the rest": 1}, "shares_of_the_lowest_empty_state_percent": {"Nb 4d": 61, "As 4s": 15, "O 2p": 12, "the rest": 12}}, "structure": {"origin_choice": 2, "cell": {"a": 6.569, "c": 4.083}, "sites": [["Nb", "2c", 0.25, 0.25, 0.2932], ["As", "2a", 0.25, 0.75, 0], ["O", "2c", 0.25, 0.25, 0.7257], ["O", "8g", 0.0464, 0.6974, 0.7675]], "relaxed_in": "r²SCAN", "starting_structure": "a calculated one, made by putting other elements into a structure from the Materials Project or the Crystallography Open Database and relaxing it with the learned potential PET-OMat"}, "ground_state": {"method": "r²SCAN", "program": "our DFT code", "energy_above_hull_meV_per_atom": 0, "magnetic_order": "none"}, "run_times": {"this_property": ["Our DFT code, r²SCAN single point with density of states (14 atoms, 96 k-points, 1,134-point k-mesh for the density of states): 11 s on 16 vCPUs (AMD EPYC)."]}}